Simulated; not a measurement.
{"formula": "CePt2In7", "space_group": "I4/mmm", "property": "electric field gradients and quadrupole couplings", "method": {"name": "r²SCAN", "program": "dft", "known_error": "In our tests on 74 crystals, none a known magnet or with a U, 83 quadrupole couplings lay typically 10% from the measured ones, but small ones can be far off, and in four salts with nearly degenerate d orbitals Fe's Mössbauer splittings were mostly 1.6 to 3 times too large."}, "notes": ["The gradients are for atoms at rest. Vzz is the tensor's principal value of largest size. A coupling is the size of eQVzz/h, for the isotope's tabulated quadrupole moment Q (Stone, IAEA, INDC(NDS)-0833, 2021). A site's number counts its element's sites in the structure's order.", "Spin–orbit coupling is left out, which can move the gradients at and beside Ce, Pt and In. In our tests it moved some heavy elements' by next to nothing, and Bi's in Bi₂Se₃ by over half.", "The gradients are those of the magnetic state, whose order, uneven filling of the orbitals or slight distortion can give a site a gradient or an asymmetry that the structure's symmetry forbids. Where it makes a site's atoms differ, the largest is given. An NQR line leaves out the hyperfine field of that order, which would split it.", "The remaining notes are on the crystal's structure and ground state.", "r²SCAN leaves the 4f electron of trivalent Ce at the Fermi level, which can make an insulator a metal. A partly filled 4f shell has several states in r²SCAN, and a calculation can end in one that is up to 0.1 eV per atom above the lowest.", "r²SCAN can give a metal moments that are too large, or that the real one lacks, and can choose the wrong order."], "caution": "The crystal's structure or ground state is in some doubt; see the notes after the results.", "values": {"sites": {"Ce": {"Vzz_1e21_V_per_m2": null}, "Pt": {"Vzz_1e21_V_per_m2": null}, "In1": {"Vzz_1e21_V_per_m2": 10.4, "asymmetry": 0.03, "Vzz_axis": "along c", "isotope": "115In", "quadrupole_coupling_size_MHz": 195, "highest_NQR_line_MHz": 32.5}, "In2": {"Vzz_1e21_V_per_m2": -4.36, "asymmetry": 0.01, "Vzz_axis": "along c (towards a neighbouring In)", "isotope": "115In", "quadrupole_coupling_size_MHz": 81.4, "highest_NQR_line_MHz": 13.6}, "In3": {"Vzz_1e21_V_per_m2": 20.0, "asymmetry": 0.38, "Vzz_axis": "at right angles to c", "isotope": "115In", "quadrupole_coupling_size_MHz": 374, "highest_NQR_line_MHz": 61.6}}}, "structure": {"cell": {"a": 4.644, "c": 21.682}, "sites": [["Ce", "2a", 0, 0, 0], ["Pt", "4e", 0, 0, 0.1741], ["In", "2b", 0, 0, 0.5], ["In", "4d", 0, 0.5, 0.25], ["In", "8g", 0, 0.5, 0.1075]], "relaxed_in": "r²SCAN", "starting_structure": "a calculated one from the Materials Project"}, "ground_state": {"method": "r²SCAN", "program": "dft", "energy_above_hull_meV_per_atom": 0, "magnetic_order": "antiferromagnetic"}, "notes_on_the_results": {"notes": ["In 10²¹ V/m², Vzz comes out as +2.2 (asymmetry 0.38) at Ce. That isn't given as a value, since the f shell may be partly filled, and this calculation can't be relied on for which of its orbitals are filled.", "In 10²¹ V/m², Vzz comes out as −3.43 (asymmetry 0.07) at Pt. That isn't given as a value, since it's what is left of large parts that cancel, on which our codes have disagreed.", "By Löwdin's projections, In1's p orbital along the axis of Vzz holds 0.60 electrons, and the two across it 0.70 each on average; In2's p orbital along the axis of Vzz holds 0.69 electrons, and the two across it 0.64 each on average; In3's p orbital along the axis of Vzz holds 0.50 electrons, and the two across it 0.73 each on average. These counts move charge from anions to cations, so they compare only between sites with like neighbours, and to about 0.03 electron. They can explain a change of tens of percent in a gradient, but no smaller one.", "The remaining notes are on the crystal's structure and ground state.", "Learned potentials relaxed some other structures of this formula and put them higher, and DFT didn't calculate them, so one may still be lower."]}, "run_times": {"this_property": ["r²SCAN single point with electric field gradients, 2 runs (20 atoms, spin-polarised): 87 s (225 k-points) and 2.8 min (450 k-points) on 16 vCPUs (AMD EPYC).", "r²SCAN single point (20 atoms, 225 k-points, spin-polarised): 4.0 min on 16 vCPUs (Intel Xeon).", "Together these used 2.2 vCPU-hours."]}}